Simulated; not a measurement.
{"formula": "Ca2HfO4", "space_group": "Pbca", "property": "electric field gradients and quadrupole couplings", "method": {"name": "r²SCAN", "program": "dft", "known_error": "In our tests on 74 crystals, 83 quadrupole couplings of various elements lay typically 10% from the measured ones, and within 25% four times in five, though small ones can be far off."}, "notes": ["The gradients are for atoms at rest. Vzz is the tensor's principal value of largest size. A coupling is the size of eQVzz/h, for the isotope's tabulated quadrupole moment Q (Stone, IAEA, INDC(NDS)-0833, 2021). A site's number counts its element's sites in the structure's order.", "Spin–orbit coupling is left out, which can move the gradients at and beside Hf. In our tests it moved some heavy elements' by next to nothing, and Bi's in Bi₂Se₃ by over half.", "The remaining notes are on the crystal's structure and ground state.", "The gap in r²SCAN is typically 20 to 30% too narrow, by our tests."], "caution": "Some of these results are doubtful; see the notes after them.", "values": {"sites": {"Ca": {"Vzz_1e21_V_per_m2": 2.27, "asymmetry": 0.14, "isotope": "43Ca", "quadrupole_coupling_size_MHz": 2.24, "highest_NQR_line_MHz": 0.479}, "Hf": {"Vzz_1e21_V_per_m2": -13.6, "asymmetry": 0.4, "isotope": "177Hf", "quadrupole_coupling_size_MHz": 1107, "highest_NQR_line_MHz": 233}, "O1": {"Vzz_1e21_V_per_m2": 0.94, "asymmetry": 0.96, "Vzz_axis": "at 75° to its shortest bond (to Hf)", "isotope": "17O", "quadrupole_coupling_size_MHz": 0.581, "highest_NQR_line_MHz": 0.155}, "O2": {"Vzz_1e21_V_per_m2": -1.08, "asymmetry": 0.77, "Vzz_axis": "at 67° to its shortest bond (to Hf)", "isotope": "17O", "quadrupole_coupling_size_MHz": 0.667, "highest_NQR_line_MHz": 0.183}}}, "structure": {"cell": {"a": 5.639, "b": 5.766, "c": 11.841}, "sites": [["Ca", "8c", 0.0107, 0.0551, 0.3452], ["Hf", "4a", 0, 0, 0], ["O", "8c", 0.0955, 0.0416, 0.8321], ["O", "8c", 0.1971, 0.1989, 0.5337]], "relaxed_in": "r²SCAN", "starting_structure": "a calculated one from the Alexandria database"}, "ground_state": {"method": "r²SCAN", "program": "dft", "energy_above_hull_meV_per_atom": 37, "magnetic_order": "none"}, "notes_on_the_results": {"notes": ["By Löwdin's projections, O1's p orbital along the axis of Vzz holds 1.68 electrons, and the two across it 1.69 each on average; O2's p orbital along the axis of Vzz holds 1.70 electrons, and the two across it 1.67 each on average. These counts move charge from anions to cations, so they compare only between sites with like neighbours, and to about 0.03 electron. In our tests an imbalance of under 0.2 electron followed the gradient poorly.", "Where the asymmetry is near 1, Vzz's sign and axis say little.", "The remaining notes are on the crystal's structure and ground state.", "Another structure of this formula, one from the Materials Project in space group Pbam, lies 34 meV per atom below the crystal."]}, "run_times": {"this_property": ["r²SCAN single point with electric field gradients (28 atoms, 100 k-points): 12 s on 16 vCPUs (AMD EPYC).", "r²SCAN single point (28 atoms, 100 k-points): 20 s on 16 vCPUs (AMD EPYC).", "Together these used 8.5 vCPU-minutes."]}}